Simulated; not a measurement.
{"formula": "LaRu2SiAs", "space_group": "I4mm", "property": "orbital make-up of the electronic states", "method": {"name": "r²SCAN, with Löwdin's projections of the states", "program": "our DFT code", "known_error": "In our tests on 61 crystals, our DFT code and VASP agreed within 0.05 eV on a centre and 1 point on a share nine times in ten, but another choice of orbitals often changes a share by 10 to 60% of itself, and typically moves a centre by 0.1 eV, or by 0.3 for an early metal's d and 0.7 for a metal's p."}, "notes": ["Our DFT code projects the states on free atoms' orbitals, made orthogonal by Löwdin's method, and our own script averages over energy, so counts and shares are approximate.", "A shell's centre is the mean energy of the middle 80% of its filled states, over all its element's atoms, and its marks are the means around their 10% and 90% points. Its count includes its share of the bonds, so a formally empty shell has one too.", "Energies are from the Fermi level, and states are counted down to −12 eV, or −17 for La 5d, Si 3p, As 4s and As 4p. A shell may have gaps between its marks, so its centre is a mean and needn't be a level. Weight in a distant band can pull a mark far out, and the centre too.", "Densities of states are of both spins, and are converged to about 5%, except beside narrow peaks and in dips. Those at the Fermi level are averaged over about 0.1 eV, so beside a steep edge they take in its tail.", "The rest of the states lies in shells that aren't named, such as most elements' outer s, or in no orbital, as between the atoms. Most metals' empty p shells aren't projected on, so their neighbours' counts and shares take in part of that weight.", "The d shell of La is wide enough to take in part of the neighbours' states, so its weight in the filled states and at the Fermi level can be too high.", "The f shell of La is empty in the free atom, so its count is mixed in from other states, and its weight in the filled states and at the Fermi level depends much on the projection."], "values": {"filled_shells": {"La 5d": {"electrons_per_atom": 2.1, "centre_eV": -2.89, "lower_mark_eV": null, "upper_mark_eV": -0.4}, "La 4f": {"electrons_per_atom": 0.2, "centre_eV": -2.06, "lower_mark_eV": -4.9, "upper_mark_eV": -0.3}, "Ru 4d": {"electrons_per_atom": 7.4, "centre_eV": -2.61, "lower_mark_eV": -5.0, "upper_mark_eV": -0.9}, "Si 3p": {"electrons_per_atom": 2.6, "centre_eV": -3.67, "lower_mark_eV": -5.8, "upper_mark_eV": -1.6}, "As 4s": {"electrons_per_atom": 1.5, "centre_eV": -12.16, "lower_mark_eV": -12.5, "upper_mark_eV": -8.5}, "As 4p": {"electrons_per_atom": 3.4, "centre_eV": -4.47, "lower_mark_eV": -6.0, "upper_mark_eV": -1.9}}, "states_at_the_fermi_level_per_eV_per_atom": 0.45, "mean_states_per_eV_per_atom_in_ranges_from_the_fermi_level": {"−1.5 to 0 eV": 0.65, "−0.3 to 0 eV": 0.43, "0 to 0.3 eV": 0.39, "0 to 1.5 eV": 0.56}, "shares_at_the_fermi_level_percent": {"Ru 4d": 41, "La 5d": 29, "As 4p": 8, "Si 3p": 7, "La 4f": 4, "As 4s": 1, "the rest": 11}, "states_at_the_fermi_level_per_eV_per_atom_of_its_element": {"La 5d": 0.65, "La 4f": 0.082, "Ru 4d": 0.46, "Si 3p": 0.15, "As 4s": 0.018, "As 4p": 0.19}}, "structure": {"cell": {"a": 4.22, "c": 10.22}, "sites": [["La", "2a", 0, 0, 0], ["Ru", "4b", 0, 0.5, 0.248], ["Si", "2a", 0, 0, 0.6429], ["As", "2a", 0, 0, 0.3691]], "relaxed_in": "r²SCAN", "starting_structure": "a calculated one from the Open Quantum Materials Database"}, "ground_state": {"method": "r²SCAN", "program": "our DFT code", "energy_above_hull_meV_per_atom": 58, "magnetic_order": "none"}, "notes_on_the_results": {"notes": ["Part of La 5d lies far down, among the s bands, which pull its lower mark down to −8.1 eV, so that isn't given as a value.", "Within 1.5 eV of the Fermi level the density of states, per eV and atom and averaged over about 0.1 eV, is highest (1.24) at +1.45 eV. Within 1.5 eV of the Fermi level it is lowest (0.35) at +0.35 eV."]}, "run_times": {"this_property": ["Our DFT code, r²SCAN single point with density of states (5 atoms, 9×9×9 k-mesh, 17×17×17 k-mesh for the density of states): 62 s on 4 vCPUs (AMD EPYC)."]}}